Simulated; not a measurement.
{"formula": "Cs3K(NO3)2", "space_group": "P-3m1", "property": "effective masses", "method": {"name": "r²SCAN without spin–orbit coupling or phonons, as the bare bands' conductivity masses, averaged over each edge's carriers at 300 K", "program": "The DFT code and BoltzTraP2 26.3.1"}, "notes": ["A carrier's mass is the harmonic mean over directions.", "The distance to the next band is the least at one k-point, among the states within 0.1 eV of the edge.", "The moments are held in their order, which a real crystal may have lost at 300 K. Another order, even of nearly the same energy, can halve or double a heavy mass.", "Values are capped at 50 mₑ. A heavier mass is only rough, and the interpolation's noise can make it far too light.", "The remaining notes are on the crystal's structure and ground state.", "r²SCAN can choose the wrong magnetic order, or give one to a crystal that really has none."], "caution": "Some of these results are doubtful; see the notes after them.", "values": {"electron_mass_mₑ": 31, "electron_masses_by_direction_mₑ": {"in the ab plane": 30, "along c": 31}, "electron_density_of_states_mass_mₑ": 9.4, "effective_density_of_conduction_states_at_300_K_per_cm3": 7.2e+20, "distance_to_the_next_conduction_band_of_its_spin_eV": 0.0, "hole_mass_mₑ": "over 50", "hole_masses_by_direction_mₑ": {"in the ab plane": 40, "along c": "over 50"}, "hole_density_of_states_mass_mₑ": 23, "effective_density_of_valence_states_at_300_K_per_cm3": 2.7e+21, "distance_to_the_next_valence_band_of_its_spin_eV": 0.0}, "structure": {"cell": {"a": 6.132, "c": 7.492}, "sites": [["Cs", "1a", 0, 0, 0], ["Cs", "2d", "1/3", "2/3", 0.318], ["K", "1b", 0, 0, 0.5], ["N", "2d", "1/3", "2/3", 0.7501], ["O", "6i", 0.2104, 0.7896, 0.7124]], "relaxed_in": "r²SCAN", "starting_structure": "a calculated one from the Alexandria database"}, "ground_state": {"method": "r²SCAN", "program": "dft", "energy_above_hull_meV_per_atom": 29, "magnetic_order": "antiferromagnetic"}, "notes_on_the_results": {"notes": ["Holes: 40.2 mₑ in the ab plane and 290 along c, with a harmonic mean of 56. Their density-of-states mass, with all bands and valleys, is 22.5 mₑ. At the edge's own wavevector, the next band of its spin lies 0.06 eV lower. Among the states within 0.1 eV of the edge, that vertical distance falls to zero.", "The gap of these bands, 1.77 eV, is well under HSE06's, 2.99, so their edges may be other states than the real ones, or have other shapes.", "The magnetic cell is twice as large as the crystal's primitive cell. That folds the bands, so the next band can be the same one, brought from another wavevector.", "The remaining notes are on the crystal's structure and ground state.", "Where a spin is spread over several atoms, as here, the gap in r²SCAN was typically about half of HSE06's in our tests."], "on_the_method": {"known_error": "We have no test on magnets or on bands as narrow as its electrons' and holes', whose masses depend strongly on the functional, and whose real carriers often hop as small polarons."}}, "run_times": {"this_property": ["r²SCAN single point with band energies, 5 runs (24 atoms, 72 k-points, spin-polarised): from 8 s (bands at 1 k-point) to 84 s (bands at 320 k-points) on 16 vCPUs (Intel Xeon), summing to 3.6 min.", "BoltzTraP2, band interpolation and Boltzmann transport (24 atoms, 8 bands, 30 irreducible k-points): 3 s on 4 vCPUs (AMD EPYC).", "Together these used 59 vCPU-minutes."]}}